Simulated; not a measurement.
{"formula": "CuGa2Te4", "space_group": "I-42m", "property": "relaxed structure and formation energy", "method": {"name": "r²SCAN+rVV10", "program": "dft"}, "notes": ["A learned potential took the relaxation's first steps, and DFT finished it. No distortion of lower symmetry was looked for, except any that an order of spins or orbitals brings, so the crystal may be unstable against one.", "The values with spin–orbit coupling rest on a further run, with no atom moved. All the others leave it out.", "The hull is built from a list of measured and predicted phases of these elements, in the same method. Most of those were relaxed by a learned potential and then loosely by DFT, which in a few left the potential's cell as it was.", "In our tests the cohesive energies of 22 transition metals missed by 0.4 eV per atom on average, and a compound carries its elements' errors in proportion.", "The states at the Fermi level are averaged over about 0.1 eV.", "The formation energy is relative to fcc Cu, α-Ga and trigonal Te.", "Our list of phases has no other structure of this formula, so none was compared."], "structure": {"cell": {"a": 5.72, "c": 12.287}, "sites": [["Cu", "2a", 0, 0, 0], ["Ga", "4d", 0, 0.5, 0.25], ["Te", "8i", 0.2353, 0.2353, 0.385]], "relaxed_in": "r²SCAN+rVV10", "before_relaxation": {"source": "a calculated one from the Alexandria database", "space_group": "I-42m", "cell": {"a": 5.809, "c": 12.475}, "sites": [["Cu", "2a", 0, 0, 0], ["Ga", "4d", 0, 0.5, 0.25], ["Te", "8i", 0.2354, 0.2354, 0.3852]]}}, "values": {"formation_energy_eV_per_atom": -0.285, "energy_above_hull_meV_per_atom": 39, "cohesive_energy_eV_per_atom": 3.17, "band_gap_eV": 0.0, "states_at_fermi_level_per_eV_per_atom": 0.48, "unenhanced_sommerfeld_coefficient_mJ_per_K2_per_mol_of_atoms": 1.14, "density_g_per_cm3": 5.89, "volume_Å3_per_atom": 28.72, "magnetic_order": "none", "formation_energy_with_spin_orbit_eV_per_atom": -0.284, "band_gap_with_spin_orbit_eV": 0.0, "states_at_fermi_level_with_spin_orbit_per_eV_per_atom": 0.45, "dimensions_of_bonding": 3, "is_polar": false, "nearest_neighbours_Å": {"Cu–Te": 2.56, "Ga–Te": 2.62}, "neighbours": {"Cu": "4 Te at 2.56 Å [CuTe₄ tetrahedron]", "Ga": "4 Te at 2.62 Å [GaTe₄ tetrahedron, angles 101 to 114°]", "Te": "1 Cu at 2.56 Å and 2 Ga at 2.62 Å"}, "lowest_mixture_of_other_formulas": [{"formula": "CuGaTe2", "space_group": "I-42d", "share_of_atoms": 0.5, "formation_energy_eV_per_atom": -0.32, "structure_is_from": "the Materials Project"}, {"formula": "Ga2Te5", "space_group": "I4/m", "share_of_atoms": 0.25, "formation_energy_eV_per_atom": -0.288, "structure_is_from": "the Materials Project"}, {"formula": "CuGa5Te8", "space_group": "C2", "share_of_atoms": 0.25, "formation_energy_eV_per_atom": -0.369, "structure_is_by_analogy": true}], "energy_above_that_mixture_meV_per_atom": 39}, "notes_on_the_results": {"notes": ["Through its 4 Te, Cu shares corners with 8 Ga. Through its 4 Te, Ga shares corners with 4 Cu and 4 Ga (Ga–Te–Ga 101°).", "The relaxed crystal is itself among the listed phases, one from Alexandria.", "No lower state came from starting with parallel or opposed spins."], "on_the_method": {"known_error": "On compounds with a large volume per atom in our tests, it missed measured formation enthalpies by 0.06 eV per atom and volumes by 1.7% on average. Its competing phases and elements may have used any of our builds. Put on one zero, their energies agreed within 0.13 meV per atom in nine of ten, but about one magnetic run in fifty ended in another state."}}, "run_times": {"relaxation_and_ground_state": ["The learned potential PET-MAD, first guess at the structure, which DFT may not use (7 atoms): 20 s on 4 vCPUs (AMD EPYC).", "r²SCAN+rVV10 single point, 8 runs: from 8 s (7 atoms, 144 k-points, light settings) to 41 s (14 atoms, 72 k-points, spin-polarised, light settings) on 4 vCPUs, summing to 2.8 min.", "r²SCAN+rVV10 relaxation (7 atoms, 200 k-points, 6 steps): 39 s on 4 vCPUs (Intel Xeon Platinum 8488C).", "r²SCAN+rVV10 single point with band energies (7 atoms, 245 k-points, bands at 105 k-points): 27 s on 4 vCPUs (Intel Xeon).", "r²SCAN+rVV10 single point with density of states (7 atoms, 5×5×5 k-mesh, 10×10×10 k-mesh for the density of states): 19 s on 4 vCPUs (Intel Xeon 6975P-C).", "r²SCAN+rVV10+SOC single point with density of states (7 atoms, 5×5×5 k-mesh, 10×10×10 k-mesh for the density of states): 48 s on 4 vCPUs (Intel Xeon 6975P-C).", "Together these used 21 vCPU-minutes."]}}